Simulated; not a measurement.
{"formula": "Ca3MoN3", "space_group": "Cmcm", "property": "electric field gradients and quadrupole couplings", "method": {"name": "r²SCAN", "program": "dft", "known_error": "In our tests on 74 crystals, none a known magnet or with a U, 83 quadrupole couplings lay typically 10% from the measured ones, but small ones can be far off, and in four salts with nearly degenerate d orbitals Fe's Mössbauer splittings were mostly 1.6 to 3 times too large."}, "notes": ["The gradients are for atoms at rest. Vzz is the tensor's principal value of largest size. A coupling is the size of eQVzz/h, for the isotope's tabulated quadrupole moment Q (Stone, IAEA, INDC(NDS)-0833, 2021). A site's number counts its element's sites in the structure's order.", "The gradients are those of the magnetic state, whose order, uneven filling of the orbitals or slight distortion can give a site a gradient or an asymmetry that the structure's symmetry forbids. Where it makes a site's atoms differ, the largest is given. An NQR line leaves out the hyperfine field of that order, which would split it.", "The remaining notes are on the crystal's structure and ground state.", "r²SCAN can give a metal moments that are too large, or that the real one lacks, and can choose the wrong order."], "caution": "Some of these results are doubtful; see the notes after them.", "values": {"sites": {"Ca1": {"Vzz_1e21_V_per_m2": -1.9, "asymmetry": 0.48, "isotope": "43Ca", "quadrupole_coupling_size_MHz": 1.88, "highest_NQR_line_MHz": 0.393}, "Ca2": {"Vzz_1e21_V_per_m2": 1.36, "asymmetry": 0.99, "isotope": "43Ca", "quadrupole_coupling_size_MHz": 1.34, "highest_NQR_line_MHz": 0.257}, "Mo": {"Vzz_1e21_V_per_m2": 23.4, "asymmetry": 0.68, "isotope": "95Mo", "quadrupole_coupling_size_MHz": 12.4, "highest_NQR_line_MHz": 3.47}, "N1": {"Vzz_1e21_V_per_m2": 2.36, "asymmetry": 0.08, "Vzz_axis": "along c", "isotope": "14N", "quadrupole_coupling_size_MHz": 1.17, "highest_NQR_line_MHz": 0.899}, "N2": {"Vzz_1e21_V_per_m2": -3.46, "asymmetry": 0.71, "Vzz_axis": "at 18° to its shortest bond (to Mo)", "isotope": "14N", "quadrupole_coupling_size_MHz": 1.71, "highest_NQR_line_MHz": 1.58}}}, "structure": {"cell": {"a": 8.665, "b": 10.364, "c": 5.085}, "sites": [["Ca", "4c", 0, 0.1077, 0.25], ["Ca", "8g", 0.2182, 0.3852, 0.25], ["Mo", "4c", 0, 0.6893, 0.25], ["N", "4c", 0, 0.8749, 0.25], ["N", "8g", 0.2034, 0.6238, 0.25]], "relaxed_in": "r²SCAN", "starting_structure": "a calculated one from the Open Quantum Materials Database"}, "ground_state": {"method": "r²SCAN", "program": "dft", "energy_above_hull_meV_per_atom": 0, "magnetic_order": "antiferromagnetic"}, "notes_on_the_results": {"notes": ["By Löwdin's projections, N1's p orbital along the axis of Vzz holds 1.37 electrons, and the two across it 1.43 each on average; N2's p orbital along the axis of Vzz holds 1.46 electrons, and the two across it 1.38 each on average. These counts move charge from anions to cations, so they compare only between sites with like neighbours, and to about 0.03 electron. In our tests an imbalance of under 0.2 electron followed the gradient poorly.", "At Ca1, Ca2 and Mo, a coarser mesh of k-points may change the gradient by up to a quarter, or by 0.04 × 10²¹ V/m² where it is small.", "Where the asymmetry is near 1, Vzz's sign and axis say little.", "The remaining notes are on the crystal's structure and ground state.", "Learned potentials relaxed some other structures of this formula and put them higher, and DFT didn't calculate them, so one may still be lower.", "The ground state's bands, in r²SCAN, touch or overlap only slightly, and that functional can close a real gap."]}, "run_times": {"this_property": ["r²SCAN single point with electric field gradients, 2 runs (28 atoms, spin-polarised): 29 s (108 k-points) and 43 s (250 k-points) on 16 vCPUs (AMD EPYC).", "r²SCAN single point (28 atoms, 200 k-points, spin-polarised): 62 s on 16 vCPUs (AMD EPYC).", "Together these used 36 vCPU-minutes."]}}